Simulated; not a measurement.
{"formula": "BaMoO3", "space_group": "Cm", "property": "surface energy and band edges", "of": {"face": "(1 1 0)", "terminations": ["BaO, with Ba at 1.04 Å beneath it as cut", "Ba, with O at 0.16 Å, 2 O at 0.33 Å, Mo at 0.81 Å, MoO2 at 1.40 Å, Mo at 2.00 Å, 2 O at 2.47 Å, O at 2.69 Å, Ba at 2.84 Å and BaO at 3.88 Å beneath it as cut"]}, "method": {"name": "r²SCAN+U (U = 2.7 eV on Mo) on a slab", "program": "dft"}, "notes": ["The cut breaks 27.3 Ba–O (2.88 to 3.15 Å) and 2.3 Mo–O (2.01 Å) bonds per nm², for the two new faces together.", "The slab's two sides differ, so its energy and stress are their means, and any pair of numbers is in the order of the terminations.", "With a U, the d or f electrons at a face may have several states, and no other was sought.", "The slab is bare and stoichiometric. A learned potential (PET-OMat) chose its cut.", "The remaining notes are on the crystal's structure and ground state.", "The gap in r²SCAN+U may be too narrow, but a U on Mo or W can also open a gap in a crystal that is really a metal.", "r²SCAN+U can choose the wrong magnetic order, or give one to a crystal that really has none.", "With a U, an order of the d orbitals can distort a crystal far more than it really does."], "caution": "Some of these results are doubtful; see the notes after them.", "values": {"mean_surface_energy_J_per_m2": null, "ionisation_energy_eV": null, "electron_affinity_eV": null}, "structure": {"cell": {"a": 10.257, "b": 5.889, "c": 8.019, "beta": 115.58}, "sites": [["Ba", "2a", 0, 0, 0], ["Ba", "2a", 0.2111, 0, 0.6348], ["Ba", "2a", 0.429, 0, 0.2773], ["Mo", "2a", 0.592, 0, 0.7829], ["Mo", "2a", 0.7151, 0, 0.1356], ["Mo", "2a", 0.8324, 0, 0.4936], ["O", "2a", 0.4947, 0, 0.9573], ["O", "2a", 0.7038, 0, 0.6361], ["O", "2a", 0.9329, 0, 0.3142], ["O", "4b", 0.1905, 0.2698, 0.3091], ["O", "4b", 0.234, 0.2636, 0.9662], ["O", "4b", 0.4606, 0.2539, 0.6392]], "relaxed_in": "r²SCAN+U (U = 2.7 eV on Mo)", "starting_structure": "a calculated one from the Open Quantum Materials Database", "slab": {"atoms": 150, "thickness_A": 24.8, "surface_cell": {"a": 7.99, "b": 11.61, "gamma": 108.4}}}, "ground_state": {"method": "r²SCAN+U", "program": "dft", "energy_above_hull_meV_per_atom": 107, "magnetic_order": "antiferromagnetic"}, "notes_on_the_results": {"notes": ["Those differ slightly, which adds to the error of any difference between the runs, and can by itself fail a check.", "As cut, the slab has an electric field inside, from a polar cut or from charge that passes between its sides, and it wasn't relaxed. Another termination of this face needn't have one. Such a field tilts a slab's levels, and makes its energy depend on its thickness. So its figures are unreliable, and none is given as a value.", "The remaining notes are on the crystal's structure and ground state.", "The crystal's relaxation began in space group R-3m with 15 atoms in the primitive cell, and didn't keep that symmetry.", "The crystal lies 107 meV per atom above another structure of this formula, one built by analogy with a form of SrMoO₃, in space group P4/mmm.", "Another structure of this formula, one from the Materials Project in space group P4/mmm, lies 87 meV per atom below the crystal.", "A U works against bonds between atoms of Mo or W, and favours moments in their place: in our tests with r²SCAN, it removed the pairs of MoO₂'s measured structure, and took the real La₂Mo₂O₇ from 9 to 67 meV per atom above the hull. This crystal has such bonds, so its energy above the hull is probably too high. Here such atoms have moments and lie near enough to bond, so those moments, the structure and any gap may be false."], "on_the_method": {"known_error": "None applies, since it gives no value."}}, "run_times": {"this_property": ["The learned potential PET-OMat, first guess at the structure, which DFT may not use (30 atoms): 12 s on 4 vCPUs (Intel Xeon).", "The learned potential PET-OMat, screening and relaxations of candidate slabs, 5 runs: from 2.0 min (at most 96 atoms, 1 face) to 7.3 min (at most 96 atoms, 8 faces) on 16 vCPUs (AMD EPYC), summing to 22 min.", "r²SCAN+U single point, 2 runs (90 atoms, spin-polarised, cell with vacuum): 52 min (25 k-points) and 2.2 h (100 k-points) on 32 vCPUs.", "r²SCAN+U single point, 22 runs (spin-polarised): from 28 s (30 atoms, 75 k-points) to 36 min (150 atoms, 10 k-points, cell with vacuum) on 16 vCPUs, summing to 2.9 h.", "r²SCAN+U single point, 3 runs (spin-polarised, cell with vacuum): from 8.3 min (90 atoms, 70 k-points) to 47 min (150 atoms, 30 k-points) on 32 vCPUs, summing to 76 min.", "r²SCAN+U relaxation in a fixed cell, 9 runs (spin-polarised): from 4.5 min (30 atoms, 75 k-points, 10 steps) to 40 min (90 atoms, 8 k-points, cell with vacuum, 9 steps) on 16 vCPUs, summing to 1.7 h.", "r²SCAN+U relaxation in a fixed cell, 3 runs (spin-polarised): from 16 min (90 atoms, 35 k-points, cell with vacuum, 11 steps) to 58 min (150 atoms, 8 k-points, cell with vacuum, 26 steps) on 32 vCPUs, summing to 97 min.", "r²SCAN+U single point with band energies (90 atoms, 70 k-points, bands at 29 k-points, spin-polarised, cell with vacuum): 14 min on 32 vCPUs (Intel Xeon).", "r²SCAN+U single point with band energies, 4 runs (spin-polarised): from 10 s (30 atoms, 24 k-points, bands at 1 k-point) to 32 min (150 atoms, 10 k-points, bands at 14 k-points, cell with vacuum) on 16 vCPUs, summing to 39 min.", "HSE06 single point with band energies (30 atoms, 24 k-points, bands at 3 k-points, spin-polarised): 2.0 min on 16 vCPUs (AMD EPYC).", "HSE06 single point with band energies (30 atoms, 24 k-points, bands at 3 k-points, spin-polarised): 45 s on 32 vCPUs (AMD EPYC).", "PBEsol+U single point, 2 runs (30 atoms, 9 k-points, spin-polarised): 17 to 22 s each on 4 vCPUs (AMD EPYC).", "PBEsol+U search for the lowest filling of the orbitals (30 atoms, 9 k-points, spin-polarised, light settings): 2.4 min on 4 vCPUs (AMD EPYC).", "HSE06 single point, unfinished, 2 runs (60 atoms, spin-polarised, cell with vacuum): 20 h (12 k-points) and 20 h (6 k-points) on 16 vCPUs (Intel Xeon).", "Together these used 927 vCPU-hours.", "These runs were for 8 cuts of its faces together."]}}